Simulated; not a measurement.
{"formula": "KPb2CuF8", "space_group": "P-1", "property": "spin–orbit splittings at the band edges", "method": {"name": "r²SCAN with spin–orbit coupling", "program": "dft", "known_error": "In our tests on 11 semiconductors with no atom heavier than tellurium, r²SCAN's split-off energies were typically 5% under the measured ones (in Carrier and Wei, arXiv:cond-mat/0403409), while its gaps are usually too narrow, and its spin splittings have had only one test against measurement (Sakano et al., arXiv:1205.3005)."}, "notes": ["The bands, and so the gap, were made self-consistent with spin–orbit coupling, with no atom moved.", "The crystal has an inversion, which with time reversal keeps every level twofold, so no band's spins are split.", "Coordinates of k are in the reciprocal axes of the conventional cell.", "The remaining notes are on the crystal's structure and ground state.", "r²SCAN puts Cu's and Ag's filled d levels too high, so such a compound's gap is typically 1 to 2 eV too narrow, and can close."], "caution": "The crystal's structure or ground state is in some doubt; see the notes after the results.", "values": {"r²SCAN_gap_without_the_coupling_eV": 0.46, "r²SCAN_gap_with_the_coupling_eV": 0.47, "valence_top_at": "zone-boundary point k = (0.5, 0, 0)", "conduction_bottom_at": "near k = (0.25, 0.03, 0.03)", "valence_spin_splitting_meV": 0, "valence_spin_splitting_coefficient_α_eV_Å": 0, "conduction_spin_splitting_meV": 0, "conduction_spin_splitting_coefficient_α_eV_Å": 0}, "structure": {"cell": {"a": 4.276, "b": 6.017, "c": 7.921, "alpha": 86.84, "beta": 82.77, "gamma": 84.43}, "sites": [["K", "1a", 0, 0, 0], ["Pb", "2i", 0.4622, 0.5016, 0.2455], ["Cu", "1b", 0, 0, 0.5], ["F", "2i", 0.0465, 0.3326, 0.7566], ["F", "2i", 0.083, 0.1593, 0.3088], ["F", "2i", 0.3512, 0.821, 0.4524], ["F", "2i", 0.5129, 0.7213, 0.9997]], "relaxed_in": "r²SCAN", "starting_structure": "a calculated one from the Alexandria database"}, "ground_state": {"method": "r²SCAN", "program": "dft", "energy_above_hull_meV_per_atom": 98, "magnetic_order": "none"}, "notes_on_the_results": {"notes": ["Without the coupling, neither edge is a threefold level that lies clear of the other bands, so no split-off energy is given.", "The remaining notes are on the crystal's structure and ground state.", "The crystal's relaxation moved far from the starting structure."]}, "run_times": {"this_property": ["r²SCAN+SOC single point with band energies (12 atoms, 84 k-points, with a search for the band edges over many further k-points): 25 s on 16 vCPUs (Intel Xeon)."]}}